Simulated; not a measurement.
{"property": "XPS core-level shifts at a defect", "host": "4H-SiC", "formula": "SiC", "space_group": "P6_3mc", "defect": "P on a site of Si next to Sc on a site of Si", "symbol": "P_Si–Sc_Si(0)", "charge": 0, "series": ["Core-level shifts of P in 4H-SiC", "Core-level shifts of Sc in 4H-SiC", "Core-level shifts of the host's atoms around a guest on a site of Si next to Sc on a site of Si in 4H-SiC"], "method": "Every value is calculated by DFT, and not measured, in the plane-wave PAW program VASP 6.6.1. The cell has 160 sites, on a lattice from r²SCAN in our DFT code, with one mean-value k-point, a cutoff of 410 eV and the PAW files C, P_GW, Sc_sv and Si_GW. The start is the lowest state of this charge in an earlier search of many sites, shapes and spins, in r²SCAN and HSE06. Its relaxation is in the meta-GGA r²SCAN, as a closed shell. That state's bonds, charges and core levels are used to choose at most three atoms, within 5.5 Å of the defect. On that structure, r²SCAN, the screened hybrid HSE06 and the GGA PBEsol give each one's binding energy as the difference of two total energies (ΔSCF), without and with a whole core hole. Its electron leaves the cell, the valence electrons relax, and the atoms and the other core electrons are held. The hole has no spin, and there is no spin–orbit coupling. Such an energy holds a constant of the PAW file, so only its shift is given, from a reference in the same supercell. Our own code aligns each cell with the perfect one by its far atoms' core levels, and takes out the potential of a charged defect's images, as Kumagai and Oba's point charges (Phys. Rev. B 89, 195205) in the crystal's calculated static permittivity. Bader charges are from critic2, with the smooth valence density summed in the whole density's basins, so they can differ from all-electron ones. The warm-ups start from neutral atoms' density, which in a charged cell draws a harmless warning from VASP's mixer (BRMIX).", "definitions": "A positive shift is to a higher binding energy. It's that between two peaks of one sample, with one Fermi level, in the limit of few defects. A defect that moves the Fermi level also moves all the peaks together, which isn't counted. A charged defect's own potential is counted, with no screening by free carriers or by a nearby defect of the other sign. The initial-state part is from the Kohn–Sham core level in the ground state, and the screening part is the rest, which is negative where the electrons screen the hole better than at the reference. The final state is the one that an SCF with a closed shell reached, and there are no satellites, widths or intensities. Few atoms lie beside a dilute defect, so a shift doesn't show that its peak could be seen. A small v is a vacancy.", "lab_check": "This method missed its lab check, whose mark was a mean miss of 25%. On 36 shifts of a host's atom with one or two known bonds changed, r²SCAN's mean miss was 0.63 eV, or 56% of the measured shifts' mean size (59% in HSE06 and 52% in PBEsol). Of the 34 that were measured at 0.3 eV or more, it gave 33 the right sign and 1 almost no shift, but it gave the smaller shift of Si–H in silicon the wrong sign. All are lines of O, C, Si, Ge or As, so no metal's line was checked, and none was measured at a lone defect in a bulk crystal. They are of the same bond at a surface, at an interface or in a film, where its strain, screening and charge differ. Our shift was too large in 13 of the 14 where our defect was charged (mostly O–H), and too small in 15 of the 22 where it was neutral. On 6 shifts between two forms of a guest, mostly in heavily doped or implanted samples, r²SCAN's mean miss was 2.55 eV (89%), with every sign right. Most of that miss is from two shifts in SiO₂ between forms of opposite charge, which it made about 2.5 times too large.", "known_error": "In our tests in r²SCAN, a cell about twice as large moved 35 shifts at 16 charged defects by a mean 0.02 eV (1.5% of their mean size) and at most 0.08, and 12 shifts at 6 neutral ones by a mean 0.04 eV (6%) and at most 0.15, at a deep defect in silicon. A cutoff of 600 eV with harder PAW files for the light elements moved 20 shifts by a mean 0.01 eV (0.7%). Like atoms' core levels in the perfect cells differ by up to 0.04 eV, and mostly by under 0.01, so a shift of under 0.1 eV means little. Searching 61 defects again, with three times the random moves, found a lower state at 7 of their 183 stable charges (4%).", "notes": ["In our tests on a few gas molecules, the frozen core of this PAW file for P made P 2p shifts about 8% larger than all-electron ΔSCF's in PySCF."], "lines": [{"line": "P 2p", "atom": "P1", "which": "the defect's own P", "neighbours_in_r²SCAN": "4 C at 1.75 to 1.83 Å", "Bader_charge_in_r²SCAN_e": 2.41, "against": "the line of P_Si(+1) in the same crystal", "shift_eV": {"r²SCAN": -0.52, "HSE06": -0.52, "PBEsol": -0.52}, "agreement_between_methods": "The three methods agree on the sign. They span 0.00 eV, or 0% of their mean size.", "parts_in_r²SCAN_eV": {"initial_state": -0.54, "screening": 0.02}, "alignment_and_images_included_in_r²SCAN_eV": -0.34, "reference_sites_in_r²SCAN": [{"neighbours": "4 C at 1.82 Å", "Bader_charge_e": 2.33}], "shift_in_r²SCAN_in_a_cell_of_320_sites_eV": -0.51}, {"line": "Sc 2p", "atom": "Sc2", "which": "the defect's own Sc", "neighbours_in_r²SCAN": "4 C at 2.10 to 2.14 Å", "Bader_charge_in_r²SCAN_e": 1.71, "against": "the line of Sc_Si(-1) in the same crystal", "shift_eV": {"r²SCAN": 0.49, "HSE06": 0.5, "PBEsol": 0.47}, "agreement_between_methods": "The three methods agree on the sign. They span 0.03 eV, or 6% of their mean size.", "parts_in_r²SCAN_eV": {"initial_state": 0.49, "screening": 0.0}, "alignment_and_images_included_in_r²SCAN_eV": 0.33, "reference_sites_in_r²SCAN": [{"neighbours": "4 C at 2.11 to 2.14 Å", "Bader_charge_e": 1.7}], "shift_in_r²SCAN_in_a_cell_of_320_sites_eV": 0.47}, {"line": "C 1s", "atom": "C3", "which": "the C whose bonds the defect changes most, or one of several such, which is on or near a site of its own, 1.7 Å from the nearest part of the defect", "neighbours_in_r²SCAN": "1 P at 1.75 Å, 2 Si at 1.86 to 1.87 Å and 1 Sc at 2.14 Å", "Bader_charge_in_r²SCAN_e": -2.48, "against": "the line of C on the same kind of site in the perfect crystal", "shift_eV": {"r²SCAN": -0.24, "HSE06": -0.25, "PBEsol": -0.23}, "shift_from_the_mean_line_of_all_its_sites_eV": {"r²SCAN": -0.27, "HSE06": -0.28, "PBEsol": -0.25}, "agreement_between_methods": "The three methods agree on the sign. They span 0.02 eV, or 8% of their mean size.", "parts_in_r²SCAN_eV": {"initial_state": -0.2, "screening": -0.04}, "alignment_and_images_included_in_r²SCAN_eV": 0.0, "reference_sites_in_r²SCAN": [{"is_this_atom's": true, "share": 0.5, "neighbours": "4 Si at 1.88 to 1.90 Å", "Bader_charge_e": -2.73, "shift_from_the_mean_eV": -0.03}, {"share": 0.5, "neighbours": "4 Si at 1.89 Å", "Bader_charge_e": -2.73, "shift_from_the_mean_eV": 0.03}], "shift_in_r²SCAN_in_a_cell_of_320_sites_eV": -0.23}], "structure_in_r²SCAN": {"shape": "One P lies on a 4-fold site of Si, with 4 C at 1.75 to 1.83 Å. One Sc lies on a 4-fold site of Si, with 4 C at 2.10 to 2.14 Å. Those two atoms are 3.13 Å apart. The site of Si that holds P is of kind 1 of 2, which has 4 C at 1.88 to 1.89 Å in the perfect crystal. The site of Si that holds Sc is of kind 1 of 2, which has 4 C at 1.88 to 1.89 Å in the perfect crystal.", "largest_force_eV_per_Å": 0.02, "triplet_above_the_closed_shell_at_this_structure_and_k_point_eV": 2.91, "nearest_and_most_shifted_atoms": {"columns": "atom, x, y and z (Å from the defect's middle), Bader charge (e), and initial-state shift (eV; C 1s, P 2p, Sc 2p and Si 2p) from its own site in the perfect crystal, or for one of the defect's own atoms from its reference", "rows": ["P1 -0.775 -1.360 0.037 +2.41 -0.54", "Sc2 0.775 1.360 -0.037 +1.71 +0.49", "C3 0.695 -0.694 -0.628 -2.48 -0.20", "C4 -0.808 -3.080 -0.542 -2.50 +0.70", "C5 -0.779 -1.318 1.870 -2.48 +0.83", "C6 -2.260 -0.462 -0.556 -2.46 +0.86", "C7 -0.969 2.358 -0.646 -2.64 -0.98", "C8 2.513 2.372 -0.654 -2.65 -1.07", "C9 0.764 1.359 2.102 -2.64 -0.89", "C10 0.762 1.350 -3.036 -2.71 +0.23", "Si11 2.350 2.273 -2.472 +2.74 -0.21", "Si12 0.775 -3.982 0.063 +2.73 +0.18", "Si13 -0.818 2.270 -2.469 +2.74 -0.17", "Si14 -0.783 -3.090 -2.473 +2.72 +0.19", "Si15 0.746 -0.475 -2.481 +2.73 +0.04", "Si16 -2.339 -4.000 0.068 +2.75 +0.06", "Si17 2.337 4.048 0.042 +2.75 -0.22"]}, "references": {"P_Si(+1)": "One P lies on a 4-fold site of Si, with 4 C at 1.82 Å. The site of Si that holds P is of kind 1 of 2, which has 4 C at 1.88 to 1.89 Å in the perfect crystal.", "Sc_Si(-1)": "One Sc lies on a 4-fold site of Si, with 4 C at 2.11 to 2.14 Å. The site of Si that holds Sc is of kind 1 of 2, which has 4 C at 1.88 to 1.89 Å in the perfect crystal."}, "primitive_cell_Å": ["3.0779 0.0000 0.0000", "-1.5390 2.6655 0.0000", "0.0000 0.0000 10.0772"], "supercell_matrix": [[0, 4, 0], [2, -1, -1], [-5, -2, 0]], "nearest_image_Å": 12.3}, "run_times": ["r²SCAN relaxation in VASP, with core levels and a triplet's single point, 3 runs (160 atoms): 224 to 446 s each on 16 vCPUs (AMD EPYC, Intel Xeon).", "r²SCAN relaxation of the perfect cell in VASP, with core levels and Bader charges (160 atoms): 369 s on 16 vCPUs (AMD EPYC).", "r²SCAN single point in VASP, and its Bader charges in critic2, 4 runs (160 atoms): 123 to 301 s each on 16 vCPUs (AMD EPYC).", "r²SCAN single points without a core hole and with each, in VASP, from a semilocal warm-up, 4 runs (160 atoms): 296 to 1,034 s each on 16 vCPUs (AMD EPYC).", "HSE06 single point without a core hole, in VASP, from a semilocal warm-up, 4 runs (160 atoms): 411 to 651 s each on 16 vCPUs (AMD EPYC).", "HSE06 single point with a core hole, in VASP, from a semilocal warm-up, 7 runs (160 atoms): 432 to 755 s each on 16 vCPUs (AMD EPYC).", "PBEsol single points without a core hole and with each, in VASP, from a semilocal warm-up, 4 runs (160 atoms): 174 to 514 s each on 16 vCPUs (AMD EPYC).", "PBEsol single point without a core hole, in VASP, from a semilocal warm-up (160 atoms): 72 s on 16 vCPUs (AMD EPYC).", "r²SCAN relaxation in VASP, with core levels and a triplet's single point, 3 runs (320 atoms): 1,172 to 1,429 s each on 32 vCPUs (AMD EPYC, Intel Xeon).", "r²SCAN relaxation of the perfect cell in VASP, with core levels (320 atoms): 300 s on 32 vCPUs (Intel Xeon).", "r²SCAN single points without a core hole and with each, in VASP, from a semilocal warm-up, 4 runs (320 atoms): 749 to 2,302 s each on 32 vCPUs (AMD EPYC, Intel Xeon)."]}